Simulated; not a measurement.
{"formula": "HfZrSeS5", "space_group": "Pm", "property": "band gap", "method": {"name": "HSE06, without phonons or spin–orbit coupling, but for the values that name the coupling", "program": "dft", "known_error": "In our tests on 150 semiconductors to which it gave 1 to 4 eV, HSE06 missed the measured gap by 0.3 eV on average, and was up to about 1 eV too narrow in ionic ones."}, "notes": ["HSE06's band edges were sought on its k-mesh, at points where the ground state's bands lie at or near their edges, and where its own levels pointed to a narrower gap. So a place that symmetry doesn't fix is usually taken from those bands, and is only rough.", "The change that spin–orbit coupling makes to the gap is from HSE06 made self-consistent with it.", "Coordinates of k are in the reciprocal axes of the conventional cell."], "caution": "The crystal's structure or ground state is in some doubt; see the notes after the results.", "structure": {"cell": {"a": 5.131, "b": 3.636, "c": 9.22, "beta": 97.88}, "sites": [["Hf", "1a", 0, 0, 0], ["Zr", "1b", 0.4267, 0.5, 0.6975], ["Se", "1a", 0.1695, 0, 0.504], ["S", "1a", 0.4755, 0, 0.9024], ["S", "1a", 0.6064, 0, 0.5358], ["S", "1b", 0.246, 0.5, 0.1679], ["S", "1b", 0.8415, 0.5, 0.171], ["S", "1b", 0.9516, 0.5, 0.7989]], "relaxed_in": "r²SCAN+rVV10", "starting_structure": "a calculated one, made by putting other elements into a structure from the Materials Project or the Crystallography Open Database and relaxing it with the learned potential PET-OMat"}, "values": {"band_gap_eV": 1.77, "gap_type": "indirect", "valence_top_at": "near k = (0.18, 0, 0.07)", "conduction_bottom_at": "zone-boundary point k = (0, 0, 0.5)", "least_direct_gap_eV": 1.88, "least_direct_gap_at": "near k = (0.06, 0, 0.29)", "band_gap_with_spin_orbit_eV": 1.75, "least_direct_gap_with_spin_orbit_eV": 1.86}, "ground_state": {"method": "r²SCAN+rVV10", "program": "dft", "energy_above_hull_meV_per_atom": 10, "band_gap_eV": 1.27, "band_gap_with_spin_orbit_eV": 1.25, "magnetic_order": "none"}, "notes_on_the_results": {"notes": ["The remaining notes are on the crystal's structure and ground state.", "The crystal's relaxation moved far from the starting structure."]}, "run_times": {"this_property": ["HSE06 single point with band energies, 2 runs (8 atoms): 15 s (30 k-points, bands at 3 k-points) and 42 s (96 k-points, bands at 7 k-points) on 16 vCPUs (AMD EPYC).", "HSE06+SOC single point with band energies (8 atoms, 30 k-points, bands at 3 k-points): 78 s on 16 vCPUs (AMD EPYC).", "Together these used 36 vCPU-minutes."]}}